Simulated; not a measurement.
{"formula": "Sr2(O2)F2", "space_group": "C2/m", "property": "band gap under pressure", "method": {"name": "r²SCAN, from cells of slightly less and more volume with the shape and atoms relaxed, at 0 K", "program": "dft", "known_error": "In our tests of r²SCAN on nine mostly stiff crystals without moments, the gap's dE/d ln V was on average 1.0 eV from the measured one and its dE/dP 7 meV per GPa, though a soft crystal's error per GPa can be many times that."}, "notes": ["The remaining notes are on the crystal's structure and ground state.", "The gap in r²SCAN is typically 20 to 30% too narrow, by our tests."], "caution": "Some of these results are doubtful; see the notes after them.", "values": {"gap_slope_with_pressure_meV_per_GPa": 5.3, "gap_slope_with_log_volume_eV": -0.4, "least_direct_gap_slope_with_log_volume_eV": -0.75, "hydrostatic_bulk_modulus_GPa": 76.2}, "structure": {"cell": {"a": 6.43, "b": 4.43, "c": 6.546, "beta": 93.71}, "sites": [["Sr", "4i", 0.1983, 0, 0.7594], ["O", "4g", 0, 0.3318, 0], ["F", "4i", 0.1845, 0, 0.3753]], "relaxed_in": "r²SCAN", "starting_structure": "a calculated one from the Open Quantum Materials Database"}, "ground_state": {"method": "r²SCAN", "program": "dft", "energy_above_hull_meV_per_atom": 22, "band_gap_eV": 3.5, "magnetic_order": "none"}, "notes_on_the_results": {"notes": ["With 2% less and more volume (steps of 0.02 in ln V), and the shape and atoms relaxed, the pressure changes by +1.58 and −1.46 GPa, which is a bulk modulus of 76.2 GPa. Each 1% of volume changes a by 0.48%, b by 0.24% and c by 0.29%, and the angles too.", "The r²SCAN gap changes by +7 meV when squeezed and by −9 meV when stretched, so dE/d ln V is −0.40 eV and dE/dP is 5.3 meV per GPa.", "The least direct gap changes by +14 meV when squeezed and by −16 meV when stretched, so its dE/d ln V is −0.75 eV and its dE/dP is 9.9 meV per GPa.", "A slope of under 1 eV in the volume is within the method's error, so even its sign is unsure."]}, "run_times": {"this_property": ["r²SCAN relaxation in a fixed cell, 9 runs (6 atoms, 420 k-points): from 5 s (1 step) to 9 s (3 steps) on 16 vCPUs (AMD EPYC), summing to 66 s.", "r²SCAN single point with band energies, 3 runs (6 atoms): from 7 s (100 k-points, bands at 112 k-points) to 11 s (96 k-points, bands at 107 k-points) on 4 vCPUs (AMD EPYC), summing to 25 s.", "Together these used 19 vCPU-minutes."]}}